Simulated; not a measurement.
{"material": "amorphous SiO₂/largely crystalline HfO₂ with an oxide layer of 75% Al and 25% Hg", "family": "dipole layers between amorphous silica and largely crystalline hafnia", "design": {"dopant": "Al", "codopant": "Hg", "share": 25}, "added_cations_1e14_per_cm2": {"Al": 5.44, "Hg": 1.81}, "method": "Learned potentials made this structure. NEP89 quenched the two films, and PET-MAD relaxed them, and then, with every mass set to 25 u, melted the middle of the stack at 5000 K, held it at 3200 K for 4.5 ps, cooled it to 1400 K in 9 ps and then to 100 K, and relaxed it. r²SCAN at 500 eV (PAW, Γ point, dipole correction) then relaxed it for up to 12 steps, towards 0.12 eV/Å. Atoms tagged 0 stayed where the potentials put them, and those tagged 2 moved as one body. The undoped stacks' and crystalline oxides' values were calculated beforehand in the DFT code, with the same PAW files. A threshold shift is the vacuum step of a blank, which is the same stack with a layer of HfO₂, less this stack's.", "check_against_measurements": "This method missed its check: for six elements, differences between mean shifts were 0.32 V off, where 0.25 was allowed and predicting no change gives 0.44. That supports a large change's direction, and not its size. The other quantities are unchecked. Measured with Al alone, in other stacks: +40 mV for each 10¹⁴/cm² (Suarez-Segovia et al., IEEE Electron Device Letters), and +0.12 V for 0.56 nm of its oxide (Zheng et al., IEEE Transactions on Electron Devices, 2022). No measured shift was compared for Hg.", "limits": "There is no silicon channel, gate metal or fixed charge, and the layer was put at the interface by hand. The potentials have no explicit long-range electrostatics. PET-MAD's energies favour large dipoles more than r²SCAN's do, so it probably exaggerates differences between layers. The slab's free faces can set its gap. The melt's height is fixed by an assumed volume for each oxide, which the added thickness mostly repeats.", "note": "This is one small glass. Its step scatters from glass to glass by 0.6 to 1.2 V, depending on the layer, so only the mean of many is a prediction. A state's shares are as the DFT code divides it among the atoms, and another division would give other shares.", "zero_of_the_shifts": "The blank only adds HfO₂ to HfO₂, which should shift nothing, yet its vacuum step lies 0.26 ± 0.05 V from that of the stack with no layer, for an unknown cause. So the zero of these shifts is unsure by about that much, and those from the blank were mostly more negative than the measured ones.", "threshold_shift_of_all_cells_V": {"mean": -0.363, "standard_error": 0.088, "cells": 101, "mean_from_the_stack_with_no_layer": -0.082}, "r2SCAN": {"vacuum_step_hafnia_less_silica_eV": -1.72, "slab_gap_eV": 2.852, "highest_filled_state_shares": {"Si": 0.01, "O": 0.94, "Hf": 0.03, "Al": 0.01, "Hg": 0.01}, "lowest_empty_state_shares": {"Si": 0.02, "O": 0.5, "Hf": 0.01, "Al": 0.03, "Hg": 0.44}, "threshold_shift_V": 0.114, "largest_force_left_eV_per_angstrom": 0.113, "dopants": {"Al": {"effective_coordination_number": 3.9, "oxygen_bond_angstrom": 1.775, "share_of_its_oxygens_on_Si": 0.5, "share_of_its_oxygens_on_Hf": 0.44}, "Hg": {"effective_coordination_number": 2.52, "oxygen_bond_angstrom": 2.118, "share_of_its_oxygens_on_Si": 0.4, "share_of_its_oxygens_on_Hf": 0.4}}, "Si_O_Si_bridges": 42, "oxygens_on_one_Si": 12, "O_O_bonds": 0}, "structure_from_the_learned_potentials": {"cell_angstrom": [10.5, 10.5, 29.0], "elements": "Si Si O O Si O O Si O Si Si Si O O O O Si Si O O O O Si O O O O O Si O Si O O O O O Si O Si O Si O O O O O O O O O Si O Si Si Si Si O Si O O O O O Si Si O O O O O O Si O Hf O Hf O O O O O O O O O Hf O Hf Hf O O O O O O Hf Hf O Hf Hf O O O O O O Hf Hf O Hf Hf Hf O O Hf O Hf O O Hf O Hf O O Hf Hf O Hf O O O O O O Hf O O O O Hf O Hf O O Al Hg O Al O O O Al Al O Al O O O O O O Hg Al", "tags": "0110000100011010001011010101101001010110101110000001011100011110110101012221211111212112122112121111211222211121222122222222121122211122112211111111111111111111111", "positions_angstrom": [[4.136, 7.156, 6.516], [8.29, 9.949, 12.828], [9.775, 9.989, 13.486], [8.192, 3.64, 8.834], [0.783, 10.255, 6.168], [3.46, 0.611, 9.2], [5.888, 6.121, 8.735], [2.549, 5.299, 12.64], [10.328, 5.417, 8.113], [1.398, 2.364, 6.661], [1.23, 7.497, 6.087], [5.835, 6.198, 11.421], [8.289, 9.145, 11.404], [1.045, 3.868, 6.238], [0.917, 5.16, 12.6], [9.166, 0.664, 9.033], [3.33, 0.616, 7.593], [4.938, 7.411, 9.131], [7.661, 3.319, 11.615], [4.761, 0.127, 7.053], [6.049, 2.352, 13.656], [7.639, 3.102, 16.633], [5.347, 4.935, 7.712], [3.27, 0.192, 11.792], [4.253, 4.158, 8.622], [5.604, 6.37, 12.991], [7.31, 9.97, 7.269], [1.05, 6.408, 10.235], [8.633, 7.658, 10.927], [4.71, 5.647, 6.397], [8.692, 3.618, 10.394], [0.608, 2.029, 8.042], [0.932, 1.259, 5.532], [1.23, 0.951, 10.351], [3.703, 7.352, 8.075], [3.041, 5.03, 11.124], [5.804, 9.42, 7.337], [3.513, 2.626, 10.699], [8.928, 2.653, 15.733], [8.168, 1.87, 6.887], [10.497, 1.512, 9.465], [9.794, 10.191, 6.764], [8.567, 2.944, 14.134], [7.882, 0.953, 12.43], [5.5, 4.659, 10.922], [0.265, 6.257, 5.644], [1.03, 7.616, 7.716], [5.348, 8.243, 6.269], [2.071, 10.156, 7.186], [5.714, 8.797, 8.841], [7.937, 3.423, 7.261], [9.936, 2.607, 10.482], [8.584, 0.428, 7.511], [2.849, 1.136, 10.561], [4.095, 4.088, 10.299], [0.068, 5.856, 11.431], [6.418, 3.913, 7.084], [10.377, 4.962, 6.55], [2.784, 7.264, 5.659], [4.734, 7.218, 10.707], [9.764, 7.135, 12.041], [9.403, 5.014, 10.748], [5.164, 3.569, 15.84], [0.256, 6.779, 8.882], [7.551, 2.42, 12.984], [7.318, 6.716, 11.003], [2.973, 2.084, 6.963], [9.404, 7.573, 9.465], [0.846, 8.879, 5.317], [2.759, 6.902, 13.13], [8.918, 4.305, 6.306], [5.268, 2.091, 15.057], [3.624, 0.343, 23.619], [10.244, 7.341, 22.156], [6.11, 2.092, 21.856], [8.712, 5.62, 19.377], [6.108, 5.591, 21.863], [4.537, 7.34, 19.988], [5.888, 0.696, 15.781], [5.198, 2.128, 18.095], [4.838, 5.576, 18.053], [9.119, 1.039, 15.886], [0.859, 9.09, 21.863], [10.217, 3.51, 16.204], [0.857, 5.592, 21.869], [0.585, 7.554, 17.643], [0.081, 2.117, 18.349], [2.331, 2.092, 23.248], [6.14, 0.253, 17.952], [8.873, 3.84, 23.624], [8.834, 2.097, 21.66], [1.226, 0.698, 15.212], [9.886, 0.309, 20.099], [3.586, 2.098, 21.664], [10.295, 8.585, 15.706], [10.244, 3.841, 22.153], [3.609, 2.049, 19.432], [1.771, 8.812, 18.754], [0.786, 4.125, 17.855], [8.958, 2.256, 19.551], [6.109, 9.09, 21.86], [9.911, 9.283, 18.048], [6.615, 8.839, 16.751], [3.585, 9.089, 21.667], [3.622, 3.841, 23.622], [8.831, 5.59, 21.667], [2.33, 5.59, 23.252], [3.513, 9.163, 19.594], [4.15, 6.222, 15.53], [8.676, 8.989, 19.622], [2.33, 9.09, 23.251], [0.891, 0.252, 18.629], [8.873, 0.344, 23.614], [8.871, 7.341, 23.626], [7.579, 9.09, 23.248], [9.99, 7.368, 19.93], [10.247, 0.342, 22.147], [6.432, 3.84, 23.673], [3.582, 5.59, 21.666], [7.581, 2.092, 23.244], [3.621, 7.34, 23.621], [4.997, 0.342, 22.149], [6.434, 0.343, 23.674], [1.182, 3.84, 23.68], [3.484, 5.37, 19.508], [7.579, 5.59, 23.251], [7.587, 3.782, 19.363], [6.273, 3.962, 17.773], [1.184, 0.342, 23.674], [1.181, 7.343, 23.683], [6.431, 7.342, 23.676], [2.278, 0.445, 20.035], [7.774, 0.998, 18.602], [4.811, 0.254, 19.788], [4.993, 3.841, 22.148], [8.833, 9.087, 21.665], [4.737, 3.789, 20.046], [1.902, 5.972, 18.419], [0.859, 2.093, 21.86], [4.994, 7.339, 22.15], [2.349, 3.608, 19.192], [6.123, 7.388, 18.324], [6.735, 9.244, 19.154], [10.091, 4.052, 19.911], [2.357, 1.878, 16.052], [0.93, 7.752, 14.15], [7.301, 5.81, 17.764], [4.378, 7.054, 13.945], [4.554, 8.598, 14.859], [2.04, 7.662, 16.298], [9.998, 5.784, 17.763], [3.656, 4.498, 15.464], [6.138, 9.455, 15.181], [7.195, 9.344, 13.846], [3.729, 7.805, 16.315], [3.216, 4.403, 13.766], [7.495, 7.174, 19.834], [2.356, 3.672, 16.396], [2.537, 1.154, 17.646], [3.696, 1.73, 14.921], [4.331, 8.608, 17.764], [2.171, 0.39, 13.417], [10.102, 10.306, 15.183]]}, "structure_after_r2SCAN": {"cell_angstrom": [10.5, 10.5, 29.0], "elements": "Si Si O O Si O O Si O Si Si Si O O O O Si Si O O O O Si O O O O O Si O Si O O O O O Si O Si O Si O O O O O O O O O Si O Si Si Si Si O Si O O O O O Si Si O O O O O O Si O Hf O Hf O O O O O O O O O Hf O Hf Hf O O O O O O Hf Hf O Hf Hf O O O O O O Hf Hf O Hf Hf Hf O O Hf O Hf O O Hf O Hf O O Hf Hf O Hf O O O O O O Hf O O O O Hf O Hf O O Al Hg O Al O O O Al Al O Al O O O O O O Hg Al", "tags": "0110000100011010001011010101101001010110101110000001011100011110110101012221211111212112122112121111211222211121222122222222121122211122112211111111111111111111111", "positions_angstrom": [[4.136, 7.156, 6.516], [8.35, 9.976, 12.716], [9.832, 10.006, 13.376], [8.192, 3.64, 8.834], [0.783, 10.255, 6.168], [3.46, 0.611, 9.2], [5.888, 6.121, 8.735], [2.574, 5.305, 12.558], [10.328, 5.417, 8.113], [1.398, 2.364, 6.661], [1.23, 7.497, 6.087], [5.867, 6.174, 11.376], [8.31, 9.169, 11.298], [1.045, 3.868, 6.238], [0.94, 5.198, 12.584], [9.166, 0.664, 9.033], [3.33, 0.616, 7.593], [4.938, 7.411, 9.131], [7.673, 3.353, 11.556], [4.761, 0.127, 7.053], [6.11, 2.337, 13.558], [7.739, 3.09, 16.522], [5.347, 4.935, 7.712], [3.291, 0.158, 11.768], [4.253, 4.158, 8.622], [5.689, 6.334, 12.954], [7.31, 9.97, 7.269], [1.056, 6.45, 10.238], [8.636, 7.665, 10.878], [4.71, 5.647, 6.397], [8.729, 3.635, 10.366], [0.608, 2.029, 8.042], [0.932, 1.259, 5.532], [1.227, 0.922, 10.353], [3.703, 7.352, 8.075], [3.017, 5.024, 11.034], [5.804, 9.42, 7.337], [3.509, 2.609, 10.707], [9.01, 2.635, 15.606], [8.168, 1.87, 6.887], [10.505, 1.501, 9.46], [9.794, 10.191, 6.764], [8.642, 2.957, 14.022], [7.957, 0.98, 12.312], [5.494, 4.637, 10.911], [0.265, 6.257, 5.644], [1.03, 7.616, 7.716], [5.348, 8.243, 6.269], [2.071, 10.156, 7.186], [5.714, 8.797, 8.841], [7.937, 3.423, 7.261], [9.973, 2.628, 10.458], [8.584, 0.428, 7.511], [2.845, 1.121, 10.56], [4.096, 4.062, 10.283], [0.072, 5.886, 11.422], [6.418, 3.913, 7.084], [10.377, 4.962, 6.55], [2.784, 7.264, 5.659], [4.744, 7.204, 10.706], [9.742, 7.15, 12.015], [9.436, 5.026, 10.728], [5.238, 3.558, 15.717], [0.256, 6.779, 8.882], [7.607, 2.427, 12.896], [7.332, 6.71, 10.939], [2.973, 2.084, 6.963], [9.404, 7.572, 9.425], [0.846, 8.879, 5.317], [2.83, 6.905, 13.019], [8.918, 4.305, 6.306], [5.317, 2.079, 14.942], [3.787, 0.357, 23.44], [10.407, 7.354, 21.977], [6.273, 2.105, 21.677], [8.839, 5.625, 19.211], [6.271, 5.604, 21.684], [4.684, 7.347, 19.817], [5.939, 0.69, 15.662], [5.338, 2.122, 17.954], [4.947, 5.587, 17.87], [9.135, 1.012, 15.744], [1.022, 9.103, 21.684], [10.325, 3.456, 16.069], [1.02, 5.606, 21.69], [0.685, 7.564, 17.519], [0.219, 2.11, 18.197], [2.494, 2.106, 23.069], [6.269, 0.256, 17.808], [9.036, 3.854, 23.445], [8.997, 2.11, 21.481], [1.273, 0.65, 15.193], [10.047, 0.313, 19.933], [3.75, 2.112, 21.485], [10.338, 8.533, 15.561], [10.407, 3.855, 21.974], [3.74, 2.063, 19.268], [1.893, 8.817, 18.628], [0.9, 4.127, 17.714], [9.094, 2.254, 19.38], [6.272, 9.104, 21.681], [10.035, 9.323, 17.868], [6.731, 8.835, 16.598], [3.748, 9.103, 21.488], [3.785, 3.854, 23.443], [8.994, 5.604, 21.488], [2.493, 5.604, 23.073], [3.644, 9.179, 19.434], [4.193, 6.23, 15.408], [8.802, 9.018, 19.448], [2.493, 9.103, 23.072], [1.039, 0.251, 18.478], [9.036, 0.357, 23.435], [9.034, 7.355, 23.447], [7.742, 9.103, 23.069], [10.136, 7.396, 19.729], [10.41, 0.355, 21.968], [6.595, 3.853, 23.494], [3.744, 5.604, 21.487], [7.744, 2.106, 23.065], [3.784, 7.354, 23.442], [5.16, 0.355, 21.97], [6.597, 0.357, 23.495], [1.344, 3.853, 23.501], [3.614, 5.388, 19.337], [7.742, 5.603, 23.072], [7.732, 3.779, 19.209], [6.376, 3.968, 17.657], [1.347, 0.356, 23.495], [1.344, 7.357, 23.504], [6.594, 7.355, 23.497], [2.425, 0.45, 19.886], [7.912, 0.955, 18.497], [4.954, 0.265, 19.629], [5.156, 3.854, 21.969], [8.996, 9.101, 21.486], [4.896, 3.813, 19.857], [2.023, 5.984, 18.268], [1.022, 2.106, 21.681], [5.157, 7.352, 21.971], [2.486, 3.626, 19.046], [6.258, 7.393, 18.167], [6.849, 9.233, 19.001], [10.237, 4.06, 19.733], [2.425, 1.881, 15.937], [1.024, 7.759, 14.029], [7.42, 5.804, 17.624], [4.442, 7.06, 13.834], [4.628, 8.603, 14.734], [2.127, 7.726, 16.175], [10.115, 5.776, 17.594], [3.747, 4.502, 15.34], [6.206, 9.458, 15.053], [7.25, 9.369, 13.72], [3.813, 7.815, 16.193], [3.268, 4.396, 13.655], [7.647, 7.19, 19.67], [2.456, 3.673, 16.269], [2.687, 1.175, 17.52], [3.746, 1.723, 14.789], [4.449, 8.626, 17.615], [2.204, 0.304, 13.396], [10.135, 10.265, 15.091]]}, "run_times": ["melt and quench of 2 cells with the learned potential PET-MAD, 64 runs (163 atoms): 2,232 to 5,127 s each on 4 vCPUs (AMD EPYC, Intel Xeon).", "r²SCAN relaxation, 123 runs (163 atoms): 96 to 1,731 s each on 16 vCPUs (AMD EPYC, Intel Xeon).", "HSE06 single point, 3 runs (163 atoms): 412 to 767 s each on 16 vCPUs (AMD EPYC, Intel Xeon)."]}